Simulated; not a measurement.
{"formula": "Fe4CoGa2", "space_group": "R-3m", "property": "relaxed structure and formation energy", "method": {"name": "r²SCAN", "program": "dft", "known_error": "On magnetic metals in our tests, it missed measured formation enthalpies by 0.08 eV per atom and volumes by 2% on average. Its competing phases and elements may have used one too. Put on one zero, their energies agreed within 0.13 meV per atom in nine of ten, but about one magnetic run in fifty ended in another state."}, "notes": ["A learned potential took the relaxation's first steps, and DFT finished it. No distortion of lower symmetry was looked for, except any that an order of spins or orbitals brings, so the crystal may be unstable against one.", "The hull is built from a list of measured and predicted phases of these elements, in the same method. Most of those were relaxed by a learned potential and then loosely by DFT, which in a few left the potential's cell as it was.", "In our tests the cohesive energies of 22 transition metals missed by 0.4 eV per atom on average, and a compound carries its elements' errors in proportion.", "The states at the Fermi level are averaged over about 0.1 eV.", "A label such as Fe1 counts that element's sites, in the structure's order.", "The formation energy is relative to ferromagnetic bcc Fe, ferromagnetic fcc Co (lower in r²SCAN than its usual form) and α-Ga.", "Our list of phases has no other structure of this formula, so none was compared.", "r²SCAN puts the magnetic metals Cr, Fe and Co too low in energy beside many of their compounds, so one that has been made can seem unstable, most of all where that element is among its competing phases. In our tests, the formation energies of CoSb, Co₂P, Zr₂Co, HfCo₂, FeGe, FeSi and Cr₃Si lay about 0.1 to 0.2 eV per atom above measured ones, but those of Pt's alloys with Cr or Fe (CrPt₃, FePt, FePt₃ and Fe₃Pt) lay about as far below.", "r²SCAN can give a metal moments that are too large, or that the real one lacks, and can choose the wrong order."], "values": {"formation_energy_eV_per_atom": -0.098, "energy_above_hull_meV_per_atom": 64, "cohesive_energy_eV_per_atom": 4.25, "band_gap_eV": 0.0, "states_at_fermi_level_per_eV_per_atom": 0.61, "unenhanced_sommerfeld_coefficient_mJ_per_K2_per_mol_of_atoms": 1.43, "density_g_per_cm3": 8.26, "volume_Å3_per_atom": 12.12, "magnetic_order": "ferromagnetic", "kind_of_order_is_decided_in_this_method": true, "net_moment_μB_per_formula_unit": 11.41, "dimensions_of_bonding": 3, "is_polar": false, "nearest_neighbours_Å": {"Fe–Fe": 2.36, "Fe–Co": 2.4, "Fe–Ga": 2.51}, "neighbours": {"Fe1": "1 Co at 2.40 Å, 9 Fe (3 at 2.46, 3 at 2.58 and 3 at 2.91 Å) and 4 Ga (1 at 2.52 and 3 at 2.79 Å)", "Fe2": "7 Fe (1 at 2.36, 3 at 2.46 and 3 at 2.91 Å) and 4 Ga (3 at 2.51 and 1 at 2.65 Å)", "Co": "2 Fe at 2.40 Å and 6 Ga at 2.54 Å", "Ga": "8 Fe at 2.51 to 2.79 Å, 3 Co at 2.54 Å and 3 Ga at 2.99 Å"}, "lowest_mixture_of_other_formulas": [{"formula": "Fe3Ga", "space_group": "Pm-3m", "share_of_atoms": 0.679, "formation_energy_eV_per_atom": -0.126, "structure_is_from": "the Materials Project"}, {"formula": "Co2FeGa", "space_group": "Fm-3m", "share_of_atoms": 0.25, "formation_energy_eV_per_atom": -0.252, "structure_is_from": "the Materials Project"}, {"formula": "CoGa3", "space_group": "P4_2/mnm", "share_of_atoms": 0.071, "formation_energy_eV_per_atom": -0.187, "structure_is_from": "the Materials Project"}], "energy_above_that_mixture_meV_per_atom": 64}, "structure": {"cell": {"a": 4.099, "c": 17.492}, "sites": [["Fe", "6c", 0, 0, 0.137], ["Fe", "6c", 0, 0, 0.4326], ["Co", "3a", 0, 0, 0], ["Ga", "6c", 0, 0, 0.2812]], "relaxed_in": "r²SCAN", "before_relaxation": {"source": "a calculated one from the Alexandria database", "space_group": "R-3m", "cell": {"a": 4.057, "c": 17.66}, "sites": [["Fe", "6c", 0, 0, 0.1389], ["Fe", "6c", 0, 0, 0.4331], ["Co", "3a", 0, 0, 0], ["Ga", "6c", 0, 0, 0.2818]]}}, "notes_on_the_results": {"notes": ["The relaxed crystal is itself among the listed phases, one from Alexandria."]}, "run_times": {"relaxation_and_ground_state": ["The learned potential PET-OMat, first guess at the structure, which DFT may not use (7 atoms): 7 s on 4 vCPUs (Intel Xeon).", "r²SCAN single point, 12 runs: from 4 s (7 atoms, 675 k-points, light settings) to 2.9 min (28 atoms, 256 k-points, spin-polarised, light settings) on 4 vCPUs, summing to 6.8 min.", "r²SCAN single point, 5 runs (14 atoms, spin-polarised): from 7 s to 27 s (both of those: 350 k-points, light settings) on 16 vCPUs, summing to 73 s.", "r²SCAN relaxation, 2 runs (spin-polarised): 25 s (7 atoms, 500 k-points, 6 steps) and 73 s (14 atoms, 240 k-points, 12 steps) on 4 vCPUs (Intel Xeon 6975P-C).", "r²SCAN relaxation, 2 runs (spin-polarised, 7 steps): 26 s (14 atoms, 240 k-points) and 60 s (28 atoms, 120 k-points) on 16 vCPUs (Intel Xeon).", "r²SCAN relaxation (14 atoms, 225 k-points, spin-polarised, 2 steps): 3 s on one H100 GPU.", "r²SCAN single point, 3 runs (7 atoms, 675 k-points, spin-polarised, light settings): 83 s to 8.8 min each on 4 vCPUs (Intel Xeon), summing to 15 min.", "r²SCAN single point, 6 runs (14 atoms, spin-polarised, light settings): from 11 s (392 k-points) to 3.5 min (350 k-points) on 16 vCPUs, summing to 13 min.", "r²SCAN single point, with its SCF unconverged, 2 runs (14 atoms, 392 k-points, spin-polarised, light settings): 2.5 to 3.2 min each on 4 vCPUs.", "r²SCAN single point with band energies (7 atoms, 1,323 k-points, bands at 264 k-points, spin-polarised): 95 s on 4 vCPUs (AMD EPYC 7R13).", "Together these used 6.2 vCPU-hours and 3 s of an H100."]}}